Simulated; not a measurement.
{"formula": "K3Be2F8", "space_group": "R-3m", "property": "magnetic ordering temperature, exchange couplings and magnons", "method": {"name": "r²SCAN linear response, with a classical Monte Carlo", "program": "The DFT code and UppASD 6.0.2"}, "notes": ["These values belong to the calculated collinear order, which may well not be the real one, and another order would have others.", "The spins are turned slightly, with all the electrons free to relax, and the energy is mapped on E = −Σ J e·e over pairs of unit vectors, so a positive J favours parallel spins.", "The Curie–Weiss temperature is much rougher than an ordering temperature, and can have the wrong sign where couplings compete.", "A coupling's neighbours are the number of such pairs that an atom of its first site has, on average.", "An element's sites are numbered as they come in the structure.", "The remaining notes are on the crystal's structure and ground state.", "r²SCAN can give a metal moments that are too large, or that the real one lacks, and can choose the wrong order."], "caution": "Some of these results are doubtful; see the notes after them.", "values": {"curie_temperature_K": 33, "mean_field_temperature_K": 89, "curie_weiss_temperature_K": 88, "model_keeps_the_order": true, "magnon_bandwidth_meV": 610, "spin_wave_stiffness_meV_Å2": 188, "exchange_stiffness_pJ_per_m": 0.42, "mean_spins_with_what_they_induce_μB": {"F1": 0.21, "F2": 0.1}, "chief_couplings": [{"pair": "F1–F2", "distance_Å": 2.51, "neighbours": 3, "J_meV": 9.7}, {"pair": "F1–F2", "distance_Å": 3.48, "neighbours": 6, "J_meV": -0.37}, {"pair": "F1–F2", "distance_Å": 5.11, "neighbours": 3, "J_meV": 0.48}, {"pair": "F2–F2", "distance_Å": 2.53, "neighbours": 2, "J_meV": 0.35}, {"pair": "F2–F2", "distance_Å": 3.0, "neighbours": 2, "J_meV": 0.21}, {"pair": "F2–F2", "distance_Å": 3.04, "neighbours": 2, "J_meV": 1.2}, {"pair": "F2–F2", "distance_Å": 3.96, "neighbours": 1, "J_meV": 0.6}, {"pair": "F1–F1", "distance_Å": 3.2, "neighbours": 3, "J_meV": 2.3}]}, "structure": {"cell": {"a": 5.538, "c": 20.414}, "sites": [["K", "3a", 0, 0, 0], ["K", "6c", 0, 0, 0.2055], ["Be", "6c", 0, 0, 0.4111], ["F", "6c", 0, 0, 0.3351], ["F", "18h", 0.1525, 0.8475, 0.5652]], "relaxed_in": "r²SCAN", "starting_structure": "a calculated one from the Alexandria database"}, "ground_state": {"method": "r²SCAN", "program": "dft", "energy_above_hull_meV_per_atom": 48, "magnetic_order": "ferromagnetic", "kind_of_order_is_decided_in_this_method": false}, "notes_on_the_results": {"notes": ["No d or f shell in it has a moment of over 0.25 μB, so the model takes the atoms with the largest moments for its spins. Such moments needn't act as rigid spins, so its temperatures may be far off.", "An oxide or a halide without a gap is often a false metal, whose couplings can be far from the real crystal's.", "In this calculation it is a metal.", "All of one atom's couplings add up to: F1 +36.4, F2 +14.7 meV. The model fades them out between 12 and 24 Å, and each sum is of the faded ones, though the chief couplings are given whole.", "In the model this order is stable against every small turn, so no spiral, canting or other order lies lower.", "Moments this small change their size as they turn, which the model leaves out, so the temperatures may be wrong by a factor of two or more.", "The magnons are from linear spin-wave theory without anisotropy. Their stiffness is the geometric mean of three principal values that run from 140 to 360 meV Å². The higher magnons would be broadened by the electrons' spin flips. The model holds these small moments at a fixed size, so its magnons may be far off.", "The response is on a k-mesh of 675 points, with a smearing of 0.1 eV.", "A metal's distant couplings converge slowly. In our test on 142 metals of up to 16 atoms, by the force theorem, a k-mesh 1.5 times as fine, with the couplings faded out by 36 Å, changed the mean-field temperature by a median 1%. It changed those stiffnesses and magnon speeds that we would give as values by a median 3%, and one in ten by over 14%, and it reversed the order's stability against small turns in 9 of the metals.", "The remaining notes are on the crystal's structure and ground state.", "The magnetic order is undecided, since the lowest states are too close to rank with confidence.", "The crystal's carriers and moments are those of holes in its anions' p bands. A functional without exact exchange spreads such holes too far, and so can a hybrid on the same symmetric structure. A real crystal would probably trap them, on single anions or in bonds between two, and not be a magnetic metal."]}, "run_times": {"this_property": ["r²SCAN single point (13 atoms, 108 k-points, spin-polarised, light settings): 12 s on 4 vCPUs (Intel Xeon).", "r²SCAN single point with exchange couplings (13 atoms, 675 k-points, spin-polarised): 17 min on 8 vCPUs (Intel Xeon).", "UppASD, classical Heisenberg Monte Carlo temperature scan with the model's ground state and spin waves (8 spins and 10,216 couplings per cell, supercells of some thousands of spins): 4.9 min on 2 vCPUs (Intel Xeon).", "Together these used 2.5 vCPU-hours."]}}